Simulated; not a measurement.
{"formula": "Sr3Ir4Sn4", "space_group": "I-43m", "property": "phonon-limited electrical resistivity", "method": {"name": "Harmonic phonons and their coupling to the electrons by linear response in r²SCAN, without spin–orbit coupling, and then the Boltzmann equation, whose result our own script scales to the converged plasma energy", "program": "dft", "known_error": "In our tests it gave 0.35 to 1.6 times the measured resistivities of 37 compounds, and typically 0.85 times."}, "notes": ["The mesh of phonons stands for a supercell 14 Å wide. The electrons' smearing of 0.4 eV, with which the phonons were calculated, can hide a weak charge-density wave. For the sums over the Fermi surface, the phonons and their coupling were interpolated onto a much denser mesh.", "The wire is a square one along an edge of the cubic cell, whose walls scatter every electron diffusely. Wires in other directions may differ: in our two tests on cubic metals, they gave up to 7% more in NiAl, and about twice as much in ReO₃.", "In our tests on 20 superconductors, λ in r²SCAN was typically 1.5 times the value inferred from experiment."], "caution": "Some of these results are doubtful; see the notes after them.", "values": {"resistivity_300K_microohm_cm": 130, "resistivity_rise_300K_percent_per_K": 0.35, "resistivity_77K_microohm_cm": 26, "resistivity_of_8nm_wire_along_best_of_three_axes_300K_microohm_cm": 190, "current_weighted_mean_free_path_300K_nm": 4.1, "drude_lifetime_300K_fs": 8.2, "electronic_thermal_conductivity_by_wiedemann_franz_300K_W_per_m_K": 5.5, "plasma_energy_eV": 2.1, "root_mean_square_fermi_speed_1e6_m_per_s": 0.21, "states_of_both_spins_at_fermi_level_per_eV_per_atom": 0.9, "electron_phonon_coupling_lambda": 0.64, "transport_electron_phonon_coupling": 0.65, "phonon_energy_below_which_half_of_the_transport_coupling_lies_meV": 12, "phonon_energy_below_which_half_of_the_resistivity_at_77K_lies_meV": 11}, "structure": {"cell": {"a": 8.113}, "sites": [["Sr", "6b", 0, 0.5, 0.5], ["Ir", "8c", 0.1248, 0.1248, 0.1248], ["Sn", "8c", 0.3074, 0.3074, 0.3074]], "relaxed_in": "r²SCAN", "starting_structure": "a calculated one from the Materials Project"}, "ground_state": {"method": "r²SCAN", "program": "dft", "energy_above_hull_meV_per_atom": 0, "magnetic_order": "none"}, "notes_on_the_results": {"notes": ["The density of states is averaged over much less than 0.1 eV, and a mean over that range differs from it.", "In μΩ cm, the resistivity is 1207 times the transport coupling, λ_tr, over the square of the plasma energy in eV, times 0.98 for how fully 300 K excites the phonons, and times 0.78 for the rest: the current favours the states that scatter least, and the bands change within kT of the Fermi level. The rise with temperature and the value at 77 K are by Ziman's formula, which at 77 K lay 10 to 80% above the full Boltzmann equation in our tests.", "The mean free path isn't scaled to the converged plasma energy, and its convergence with the mesh for the Fermi surface wasn't checked. With an eighth of the points on the mesh for the Fermi surface, the resistivity comes out 4% higher, and the wire's differs by 5%. The density of states on the mesh for the Fermi surface is 4% above the converged one, so λ is probably about as much too high. The figure that is given for the states at the Fermi level is the converged one, and not the mesh's. The phonons' own mesh wasn't refined.", "The Fermi level lies on a narrow peak, where the density of states is 75% above its mean over about 0.2 eV either way. The smeared phonons don't feel that peak, and scattering would wash it out, so λ may be too high. Spin–orbit coupling is left out, which may matter with Ir."]}, "run_times": {"this_property": ["r²SCAN single point, 2 runs (11 atoms): 9 s (32 k-points) and 18 s (7×7×7 k-mesh) on 4 vCPUs (AMD EPYC).", "r²SCAN relaxation (11 atoms, 6×6×6 k-mesh, 2 steps): 9 s on 16 vCPUs (AMD EPYC).", "r²SCAN DFPT electron–phonon coupling with its ground state, Boltzmann resistivity and Eliashberg equations (11 atoms, 4×4×4 k-mesh, 2×2×2 q-mesh, 12×12×12 fine k- and q-mesh): 55 min on 16 vCPUs (AMD EPYC).", "Together these used 15 vCPU-hours."]}}